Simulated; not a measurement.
{"material": "amorphous Zr₀.₉Hf₀.₁O₂ on 3C-SiC", "family": "amorphous insulators on silicon, germanium and other cubic channels", "design": {"channel": "3C-SiC", "host": "Zr", "guest": "Hf", "share": 0.1, "nitrogen": 0}, "what": "band alignment of amorphous Zr₀.₉Hf₀.₁O₂ and 3C-SiC(001), as the mean of 10 stacks", "method": "A stack is periodic, with two abrupt interfaces on 3C-SiC(001), and has no native oxide, interlayer, hydrogen or fixed charge. Both of the channel's faces end in Si. The insulator has just enough extra anions to take the electrons of the faces' cut bonds. The insulator was melted and quenched between the faces by the learned potential PET-MAD, with every mass set to 25 u, under restraints that keep the channel whole, its back bonds free of anions, the anions apart and the film unpolarised. Then r²SCAN relaxed it for up to about eight steps at one k-point, with the channel's inner planes held, and lined up the two sides by the potentials at their atoms. The insulator's edges are medians over 6 cells of the glass alone, which PET-MAD quenched and r²SCAN relaxed. They are from PBE0 with 1/ε∞ of exact exchange, in one snapshot of PET-MAD's zero-point and 300 K vibrations. The channel's edges are HSE06's at r²SCAN's lattice, with the valence edge raised as spin–orbit coupling raises r²SCAN's. The code is our DFT code, but for the channel's lattice and spin–orbit shift and the glass's ε∞, which are VASP's. The optical permittivity is from r²SCAN in VASP.", "check_against_measurements": {"summary": "This method failed its check, against internal photoemission from one group on 12 channels and photoemission from seven groups on silicon. Between channels, a change in the insulator's conduction edge over the channel's valence edge was 0.68 eV off (root mean square), where 0.5 was allowed and predicting no change gives 0.70. A change of insulator was 0.69 eV off for electrons, against 0.64, and 0.87 for holes, against 0.92. Without silica, both were about twice as far off as predicting no change. Against internal photoemission, the conduction edges of insulators other than silica lay 0.5 eV too low on silicon, on average, and 0.5 eV too high on germanium. Barriers for holes were 0.7 eV too high on average, and Al₂O₃'s and HfO₂'s on silicon 0.9 to 2.3 eV too high. Nine of the alloy channels weren't compared, SiGe among them. The channel's gap, which the barrier for electrons subtracts, is unchecked, as are the density, the permittivity and the bonds.", "properties": {}}, "caveats": ["The potential feels no long-range field, and it sets where the ions near the interface end up, and so the interface's dipole. Melting eight pairs again in r²SCAN moved their mean barriers by up to 0.7 eV, and the standard errors leave that out.", "A stack has a gap if r²SCAN gives it over 0.3 eV at its one k-point. The others are averaged in, and the mean is unsound if they are the majority.", "By our own rule, a cell is partly crystallised if its cations' strongest Bragg peak is over half a perfect crystal's. Glassy ones have 0.15 to 0.4 of it, and some lie between.", "The hybrid's gaps of these glasses can miss those of real films by about 2 eV either way. Silica's is 9.9 eV against a measured 8.9 (Afanas'ev and Stesmans, 2000)."], "percent_of_stacks_with_a_gap": 100.0, "channel_gap_ev": 2.221, "values": {"electron_barrier_ev": 2.061, "hole_barrier_ev": 1.294, "insulator_gap_ev": 5.577, "density_g_cm3": 5.627, "optical_permittivity": 4.476}, "standard_errors_of_sampling": {"electron_barrier_ev": 0.131, "hole_barrier_ev": 0.082, "insulator_gap_ev": 0.116, "density_g_cm3": 0.058, "optical_permittivity": 0.028}, "standard_deviation_between_stacks_ev": 0.239, "with_the_glass_edges_from": {"r2scan": {"electron_barrier_ev": 1.57, "hole_barrier_ev": 0.504}, "hse06": {"electron_barrier_ev": 1.935, "hole_barrier_ev": 1.221}, "dielectric_dependent_pbe0_at_rest": {"electron_barrier_ev": 2.225, "hole_barrier_ev": 1.451}}, "partly_crystallised_but_counted_with_the_rest": {"stacks": "2 of 10", "cells_of_the_glass": "1 of 6"}, "definitions": "The barrier for holes is the channel's valence edge less the insulator's, and that for electrons is the insulator's conduction edge less the channel's. By our own rule, the glass's valence edge passes over one filled level for every 20 anions, which in oxides usually puts it 0.2 to 0.7 eV under the highest, and with nitrogen can put it further. Its conduction edge passes over up to as many empty levels that are spread over fewer than ten atoms.", "run_times": ["r²SCAN and HSE06 on the channel's crystal in our DFT code (8 atoms): 9 s on 16 vCPUs (AMD EPYC).", "melt, quench and vibrations of the glass with PET-MAD, 6 runs (99 atoms): 2,124 to 2,845 s each on 4 vCPUs (AMD EPYC).", "r²SCAN relaxation of the glass in our DFT code, 6 runs (99 atoms): 138 to 307 s each on 16 vCPUs (AMD EPYC).", "levels of the glass in our DFT code, once with HSE06 and twice with dielectric-dependent PBE0, 6 runs (99 atoms): 221 to 571 s each on 16 vCPUs (AMD EPYC, Intel Xeon).", "melt and quench of the insulator on the channel with PET-MAD, 10 runs (231 atoms): 583 to 1,008 s each on 16 vCPUs (AMD EPYC, Intel Xeon).", "r²SCAN relaxation of the stack in our DFT code, 10 runs (231 atoms): 74 to 255 s each on 16 vCPUs (AMD EPYC, Intel Xeon)."]}